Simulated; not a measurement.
{"formula": "Ti2V3Co", "space_group": "R-3m", "property": "plasma frequency and Fermi velocity", "method": {"name": "r²SCAN", "program": "The DFT code and BoltzTraP2 26.3.1", "known_error": "In our tests on 28 metals, its plasma frequencies missed the measured ones by 13% in the median and were mostly too high, most of all in the magnets Fe and FeSn, at 1.7 and 2.6 times the measured."}, "notes": ["BoltzTraP2 interpolated the bands from 264 irreducible k-points. The sums over the Fermi surface are at 300 K, without spin–orbit coupling. The plasma frequency is Drude's, unscreened. All electrons are taken to have one mean free path λ, which isn't calculated. Correlations that make electrons heavier are left out.", "The remaining notes are on the crystal's structure and ground state.", "r²SCAN puts the magnetic metals Cr, Fe and Co too low in energy beside many of their compounds, so one that has been made can seem unstable, most of all where that element is among its competing phases."], "values": {"plasma_frequency_eV": 2.84, "rms_fermi_velocity_1e5_m_per_s": 3.07, "resistivity_times_mean_free_path_1e-16_ohm_m2": 19.5, "lowest_plasma_frequency_eV": 2.64, "highest_plasma_frequency_eV": 3.22, "resistivity_times_mean_free_path_along_best_axis_1e-16_ohm_m2": 14.4, "resistivity_times_mean_free_path_along_worst_axis_1e-16_ohm_m2": 23.7}, "structure": {"cell": {"a": 4.955, "c": 11.865}, "sites": [["Ti", "6c", 0, 0, 0.3745], ["V", "9d", 0.5, 0, 0.5], ["Co", "3a", 0, 0, 0]], "relaxed_in": "r²SCAN", "starting_structure": "a guess, made by putting other elements into a known structure and scaling its cell"}, "ground_state": {"method": "r²SCAN", "program": "dft", "energy_above_hull_meV_per_atom": 19, "magnetic_order": "none"}, "notes_on_the_results": {"notes": ["The plasma frequency is 2.64 eV in the ab plane and 3.22 along c, with a root mean square of 2.84. On their own k-mesh, these sums have 0.46 states per eV and atom at the Fermi level.", "The resistivity times λ is 23.7 × 10⁻¹⁶ Ω m² in the ab plane and 14.4 along c, with a harmonic mean of 19.5."]}, "run_times": {"this_property": ["r²SCAN single point with band energies, 3 runs (6 atoms, 8×8×8 k-mesh): from 13 s (bands at 111 k-points) to 17 s (bands at 320 k-points) on 4 vCPUs (AMD EPYC), summing to 43 s.", "BoltzTraP2, band interpolation and Boltzmann transport, 2 runs (6 atoms, 7 bands): 5 s (111 irreducible k-points) and 5 s (264 irreducible k-points) on 4 vCPUs (AMD EPYC).", "Together these used 3.5 vCPU-minutes."]}}